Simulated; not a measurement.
{"formula": "La3Cu2Ge3", "space_group": "Cmcm", "property": "plasma frequency and Fermi velocity", "method": {"name": "r²SCAN", "program": "The DFT code and BoltzTraP2 26.3.1", "known_error": "In our tests on 28 metals, its plasma frequencies missed the measured ones by 13% in the median and were mostly too high, most of all in the magnets Fe and FeSn, at 1.7 and 2.6 times the measured."}, "notes": ["BoltzTraP2 interpolated the bands from 1872 irreducible k-points. The sums over the Fermi surface are at 300 K, without spin–orbit coupling. The plasma frequency is Drude's, unscreened. All electrons are taken to have one mean free path λ, which isn't calculated. Correlations that make electrons heavier are left out."], "caution": "The crystal's structure or ground state is in some doubt; see the notes after the results.", "values": {"plasma_frequency_eV": 1.99, "rms_fermi_velocity_1e5_m_per_s": 2.07, "resistivity_times_mean_free_path_1e-16_ohm_m2": 28.2, "lowest_plasma_frequency_eV": 1.39, "highest_plasma_frequency_eV": 2.5, "resistivity_times_mean_free_path_along_best_axis_1e-16_ohm_m2": 18.7, "resistivity_times_mean_free_path_along_worst_axis_1e-16_ohm_m2": 48.1}, "structure": {"cell": {"a": 4.301, "b": 11.137, "c": 15.567}, "sites": [["La", "4c", 0, 0.0725, 0.25], ["La", "8f", 0, 0.358, 0.0953], ["Cu", "8f", 0, 0.3519, 0.6167], ["Ge", "4c", 0, 0.7854, 0.25], ["Ge", "8f", 0, 0.083, 0.0541]], "relaxed_in": "r²SCAN", "starting_structure": "a calculated one from the Alexandria database"}, "ground_state": {"method": "r²SCAN", "program": "dft", "energy_above_hull_meV_per_atom": 65, "magnetic_order": "none"}, "notes_on_the_results": {"notes": ["The plasma frequency is 2.50 eV along c, 1.91 along a and 1.39 along b, with a root mean square of 1.99. On their own k-mesh, these sums have 0.82 states per eV and atom at the Fermi level.", "The resistivity times λ is 18.7 × 10⁻¹⁶ Ω m² along c, 30.9 along a and 48.1 along b, with a harmonic mean of 28.2.", "The remaining notes are on the crystal's structure and ground state.", "The crystal's relaxation moved far from the starting structure."]}, "run_times": {"this_property": ["r²SCAN single point with band energies, 10 runs (16 atoms, 180 k-points): from 18 s (bands at 114 k-points) to 2.3 min (bands at 936 k-points) on 16 vCPUs, summing to 13 min.", "BoltzTraP2, band interpolation and Boltzmann transport, 5 runs (16 atoms, 8 bands): from 2 s (54 irreducible k-points) to 18 s (1,872 irreducible k-points) on 4 vCPUs (AMD EPYC), summing to 28 s.", "Together these used 3.6 vCPU-hours."]}}